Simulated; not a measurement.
{"formula": "Y3RuO6", "space_group": "R-3", "property": "a calculation that gave no result", "of": {"calculation": "magnetocrystalline anisotropy", "settings": {"functional": "r2SCAN", "self-consistent": false}}, "method": {"name": "magnetocrystalline anisotropy, for the crystal as relaxed in r²SCAN", "program": "dft"}, "notes": ["The remaining notes are on the crystal's structure and ground state.", "r²SCAN can choose the wrong magnetic order, or give one to a crystal that really has none."], "caution": "The crystal's structure or ground state is in some doubt; see the notes after the results.", "structure": {"cell": {"a": 9.752, "c": 9.482}, "sites": [["Y", "18f", 0.0478, 0.2676, 0.1671], ["Ru", "3a", 0, 0, 0], ["Ru", "3b", 0, 0, 0.5], ["O", "18f", 0.032, 0.209, 0.9034], ["O", "18f", 0.0433, 0.2003, 0.3961]], "relaxed_in": "r²SCAN", "starting_structure": "a calculated one from the Alexandria database"}, "ground_state": {"method": "r²SCAN", "program": "dft", "energy_above_hull_meV_per_atom": 61, "magnetic_order": "ferromagnetic", "kind_of_order_is_decided_in_this_method": false}, "notes_on_the_results": {"notes": ["The anisotropy is not settled, since the spins' response to spin–orbit coupling could not be solved in second variation. Self-consistent runs, which don't need that response, weren't made.", "The remaining notes are on the crystal's structure and ground state.", "The magnetic order is undecided, since the lowest states are too close to rank with confidence.", "The gap depends on the order: in r²SCAN and on the same k-points, another state, with opposed spins and no net moment, has a gap that is 0.08 eV wider.", "Without a U, the gap in r²SCAN of a compound with moments on an open d shell can be several times too narrow.", "The ground state leaves out spin–orbit coupling, which is strong on Ru, and can change or remove the moments, and with them the order and any gap."]}, "run_times": {"this_calculation": ["r²SCAN single point with force-theorem magnetic anisotropy, stopped by an error (20 atoms, 81 k-points, spin-polarised): 23 s on 16 vCPUs (AMD EPYC).", "r²SCAN single point (20 atoms, 81 k-points, spin-polarised): 11 s on 16 vCPUs (AMD EPYC).", "pymatgen, Ewald sums of magnetic dipoles: 1 s on 4 vCPUs (Intel Xeon).", "Together these used 9.1 vCPU-minutes."]}}